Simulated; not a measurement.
{"formula": "Nb2P4O15", "space_group": "P2_1", "property": "point defect", "of": {"defect": "Cl on O's site", "site": ["O", "2a", 0.1606, 0.2149, 0.3159]}, "method": {"name": "HSE06 supercell at one k-point, with the atoms held where r²SCAN left them after a search in PBEsol, and corrected for its size", "program": "VASP 6.6.1, with our DFT code for the band gap and the permittivities, and pydefect 0.10.1 for the correction"}, "notes": ["Only the nearest neighbours are listed, so longer bonds may be left out.", "In such a compound of Nb, HSE06's gap may be too wide as well as too narrow, and the levels' depths err with it.", "The remaining notes are on the crystal's structure and ground state.", "In a wide-gap oxide of Ti, V, Nb, Ta, Mo or W, the gap in r²SCAN is typically 0 to 15% below the measured edge of absorption, by our tests."], "caution": "Some of these results are doubtful; see the notes after them.", "structure": {"cell": {"a": 8.435, "b": 6.649, "c": 10.951, "beta": 105.79}, "sites": [["Nb", "2a", 0.1961, 0, 0.4017], ["Nb", "2a", 0.2158, 0.9766, 0.8975], ["P", "2a", 0.1732, 0.6731, 0.1432], ["P", "2a", 0.1901, 0.2971, 0.6577], ["P", "2a", 0.413, 0.6149, 0.6113], ["P", "2a", 0.4163, 0.3512, 0.1456], ["O", "2a", 0.0153, 0.5566, 0.094], ["O", "2a", 0.0355, 0.4152, 0.5983], ["O", "2a", 0.1606, 0.2149, 0.3159], ["O", "2a", 0.1707, 0.809, 0.7769], ["O", "2a", 0.1735, 0.809, 0.2534], ["O", "2a", 0.1993, 0.2271, 0.7909], ["O", "2a", 0.2193, 0.1273, 0.5739], ["O", "2a", 0.2218, 0.7826, 0.0376], ["O", "2a", 0.2815, 0.7108, 0.5113], ["O", "2a", 0.3089, 0.1986, 0.0661], ["O", "2a", 0.319, 0.5193, 0.1975], ["O", "2a", 0.3451, 0.4425, 0.6823], ["O", "2a", 0.4463, 0.0215, 0.4294], ["O", "2a", 0.464, 0.957, 0.9143], ["O", "2a", 0.4818, 0.7692, 0.7213]], "relaxed_in": "r²SCAN", "starting_structure": "a calculated one from the Materials Project"}, "values": {"host_band_gap_eV": 5.34, "stable_charges": [1, 0], "further_charges_may_be_stable": true, "transition_levels": [{"charges": "+1/0", "above_valence_band_eV": 3.64, "below_conduction_band_eV": 1.7}]}, "ground_state": {"method": "r²SCAN", "program": "our DFT code", "energy_above_hull_meV_per_atom": 15, "magnetic_order": "none"}, "notes_on_the_results": {"notes": ["Charges from +1 to −1 were calculated, in a supercell of 84 atoms whose images lie 10.7 Å apart. There, at one mean-value k-point, away from Γ, VASP relaxed eleven defect structures with PBEsol, and then, with r²SCAN, the best at each charge that the defect held. A relaxation stops, often at its first step in the second functional, once it is predicted to gain under 4 meV more in the first or 8 meV in the second, and that gain is counted. One that runs out of steps may have up to 50 meV left. The size correction (after Kumagai and Oba) uses a static permittivity of 6.6 to 8.3 by axis. Of two sites it is on the one that is lowest at a charge of +1, by 1.88 eV in PBEsol. Its other charges were started only there, and on another site its levels may differ. Of the 30 sites that O has, only three were calculated.", "VASP then ran HSE06 on two of the defect's structures and on the perfect cell, with the atoms held. Those are the states that were stable in r²SCAN or might become so, and the hybrid hasn't tested any other charge. The valence-band top is the perfect cell's highest level, moved by r²SCAN's step from its k-point to the true top, and the gap of 5.3 eV is HSE06's by our DFT code.", "As the Fermi level rises through the gap, the defect's charge goes from +1 to 0. (+1/0) lies 3.64 eV above the valence-band top and 1.70 eV below the conduction-band bottom. No negative state was found to be stable in the gap.", "Counting from the valence-band top, the study from r²SCAN's energies, in the same gap, has (+1/0) at 3.88 eV.", "At a charge of +1, it has 1 Nb at 2.29 Å and 1 O at 2.73 Å, where O had 1 Nb at 1.69 Å and 1 O at 2.77 Å, and lies 0.4 Å off the site. At a charge of 0, with one unpaired electron and 93% of the atoms' spin on one Nb, it has 1 Nb at 2.32 Å, where O had 1 Nb at 1.69 Å, and lies 0.6 Å off the site.", "At a charge of +1, HSE06 leaves a force of 0.9 eV/Å, net of any in the perfect cell, on an atom, so that state might gain up to some tenths of an eV by relaxing.", "It didn't settle on every site, so a lower one may have been missed. At a charge of −1 the extra electrons spread widely from each of the search's usual starting structures that settled in PBEsol, whose conduction band lies too low. So three distorted starting structures were relaxed again at a k-point where that band lies 0.07 eV higher. None gave a settled structure with those electrons localised in the gap. A DX centre isn't ruled out.", "The remaining notes are on the crystal's structure and ground state.", "The crystal's relaxation began in space group P1 with 42 atoms in the primitive cell, and ended within 0.03 Å of the higher symmetry of space group P2_1."], "on_the_method": {"known_error": "Twenty donors' levels were 0.13 eV from measured ones on average, but the eight deeper than 0.1 eV were 0.3 off and the worst 1.2."}}, "run_times": {"this_property": ["Our DFT code, r²SCAN single point, 2 runs (42 atoms): 22 s (18 k-points) and 73 s (72 k-points) on 16 vCPUs (Intel Xeon).", "Our DFT code, HSE06 single point with band energies (42 atoms, 12 k-points, bands at 1 k-point): 7.6 min on 16 vCPUs (Intel Xeon).", "Our DFT code, r²SCAN single point with band energies (42 atoms, 45 k-points, bands at 4 k-points): 46 s on 16 vCPUs (Intel Xeon).", "Our DFT code, r²SCAN DFPT Γ-point phonons, permittivity and Born charges with their ground state (42 atoms, 18 k-points, further k-points of its own for the field's response): 4.5 min on 16 vCPUs (AMD EPYC).", "pydefect, finite-size charge corrections, 11 runs: 1 to 3 s each on 4 vCPUs (AMD EPYC), summing to 21 s.", "Its runs, timed or not, include those on the perfect crystal, and the semilocal search for the defect's structures."]}}